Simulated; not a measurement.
{"subject": "Diffusion of one Zr adatom on bare θ-TaN(0001), ending in Ta", "series": ["Adatoms on bare θ-TaN(0001), ending in Ta, in which the adatom changes", "Zr adatoms on bare faces of compounds and semiconductors, in which the substrate changes"], "substrate": "The cell has Ta₄₈N₃₆ and one adatom, in 10.15 × 10.15 Å at 120°, and is 24.1 Å high. The slab was cut from the bulk crystal, with 7 atomic layers, and Ta outermost on both sides. The lowest 3 are held at the bulk's places. Its lattice constants are r²SCAN+rVV10's. θ-TaN has the structure of WC, and isn't the usual hexagonal phase, ε. Barrier films are mostly cubic or amorphous. The clean slab was relaxed in each semilocal method, also from one random shake, which found nothing lower by over 0.02 eV.", "method": {"rev-vdW-DF2": "Plane-wave PAW in the DFT code, with a cutoff of 510 eV (the middle of a smooth one), 3 × 3 k-points centred on Γ, Gaussian smearing of 0.15 eV extrapolated to zero, and a dipole correction. Spin is collinear, with a free moment. Each site and saddle is converged to 0.03 eV/Å on DFT's own forces, and each saddle's DFT curvature along its path is negative or nearly zero, unless a doubt says otherwise. Forces had an SCF tolerance of 1e-6 eV an atom, which is looser than the default. Each energy had the default, and the program's search for lower electronic states. In a magnetic slab that search keeps the order of the slab's moments.", "r²SCAN+rVV10": "Converged in the same way in the same cell, with a cutoff of 510 eV. Its points began at rev-vdW-DF2's, and it had no search of its own for other sites or paths.", "RPBE": "Converged in the same way in the same cell, with a cutoff of 510 eV. Its points began at rev-vdW-DF2's, and it had no search of its own for other sites or paths.", "search": "The learned potential PET-MAD-S v1.6.0 and then PET-OMat-S v1.0.0, corrected to this case's 104 rev-vdW-DF2 points, proposed the structures. From 6 unlike places it found 3 sites and traced 3 paths between sites. Exchange with the surface's atoms isn't covered. Every energy here is DFT's, but which sites a saddle joins, and the stability of each point in other directions, rest on that corrected potential.", "left_out": "The energies have no zero-point or thermal part, and no spin–orbit coupling. The cell is neutral, and the surface has no defects but those named."}, "known_errors": ["Against 87 measured barriers on flat faces, mostly of metals, r²SCAN+rVV10's median error is 26% (0.08 eV), more often too high than too low, which misses our mark of 20%. Between cases that share an adatom or a substrate and differ by over 0.1 eV, it has the right order in 169 of 186 pairs, with a mean error of 47% of the mean difference. The measurements have errors too, and those of different laboratories sometimes differ severalfold. Only 9 of them aren't on metals (Ge(001), Si(001), TiO2(110), graphene), and there the median error is 31% (0.09 eV), or 26% in PBEsol.", "Against 26 measured adsorption energies of metal atoms, nearly all on metals, r²SCAN+rVV10's median error is 26% (0.53 eV; always guessing the measured median gives 15%), and it binds too strongly in 21. That misses our mark of 10%.", "A harder search from other starts, begun on another potential, was made for 19 random cases of this sort (4 slower ones, on the less symmetric faces above all, had not ended, and may do worse). It changed 1 of 18 barriers by over 0.03 eV (+0.12 eV), and 3 more had a value in only one of the searches. Rearranged structures are only met by chance, and it met one over 0.1 eV below the usual search's lowest in 4 of those cases. In one its lowest site was 0.1 eV (3%) lower.", "Thicker or wider slabs of this sort weren't tried with an adatom."], "meanings": "An adsorption energy is from the clean slab and the free atom, and is negative where the atom binds. A barrier for hopping is the highest saddle on the lowest route that was found from the adatom's lowest site to a copy of it, less that site's energy. A structure counts as rearranged, and not as a site, if an atom of the slab has left its place, or if the adatom lies over 2 Å below where it would touch the slab from above (by covalent radii).", "doubts": ["Some of these results are doubtful; see the notes after them."], "energies_eV": {"barrier for hopping, in the easiest direction": {"rev-vdW-DF2": 0.197, "r²SCAN+rVV10": 0.224, "RPBE": 0.203}, "adsorption energy": {"rev-vdW-DF2": -6.253, "r²SCAN+rVV10": -6.283, "RPBE": -5.698}}, "agreement_between_methods": ["The barrier for hopping spans 0.027 eV among these 3 methods, or 13% of their mean size.", "The adsorption energy spans 0.585 eV among these 3 methods, or 10% of their mean size.", "They agree on the sign of each energy that more than one of them gives."], "rates_per_second": {"about": "At 25, 100, 250 and 400 °C, for crossing one copy of that saddle from the site that its barrier counts from, by transition-state theory with no tunnelling or recrossing. Every method takes rev-vdW-DF2's prefactors, which treat the adatom alone, on a held slab, as a quantum harmonic oscillator. The prefactors haven't been checked against measurements, and an error of 0.1 eV in a barrier changes a rate 49-fold at 25 °C and 5.6-fold at 400 °C.", "hopping, in the easiest direction": {"prefactor": "2.1e12, 2.1e12, 2.1e12, 2.1e12 (from vibrations of 2.0, 2.0 and 5.9 THz at the site, and 2.0 and 5.9 THz across the saddle)", "rev-vdW-DF2": "9.7e8, 4.5e9, 2.6e10, 6.9e10", "r²SCAN+rVV10": "3.4e8, 2.0e9, 1.4e10, 4.3e10", "RPBE": "7.7e8, 3.8e9, 2.3e10, 6.2e10", "fastest_over_slowest": "2.9, 2.3, 1.8, 1.6"}}, "routes_in_rev-vdW-DF2": {"barrier for hopping, in the easiest direction": "Routes of this height span the whole plane. On the corrected potential one of them has 4 moves, of 1.0, 0.7, 0.7 and 1.0 Å, and advances by (0.0, 2.9) Å."}, "sites_and_saddles_in_rev-vdW-DF2": {"lowest site": {"nearest_neighbours_A": "3 Ta at 2.81", "height_over_the_clean_slab's_outermost_atom_A": 2.18, "most_displaced_atom_of_the_slab": "Ta, by 0.05 Å", "adatom's_Bader_charge_e": 0.47, "adatom's_Hirshfeld_moment_muB": 1.12, "cell's_moment_muB": 1.19, "change_in_the_work_function_eV": -1.16, "atoms_around_the_adatom_A": "Zr 0.00 0.00 0.00; Ta -1.72 0.00 -2.22; Ta 0.87 -1.49 -2.22; Ta 0.87 1.50 -2.22; Ta -1.69 -2.93 -2.16; Ta -1.69 2.93 -2.16; Ta 3.38 0.00 -2.16; N -0.85 -1.47 -3.65; N -0.85 1.47 -3.65; N 1.70 0.00 -3.65"}, "saddle of the hop": {"energy_over_the_lowest_site_eV": 0.197, "nearest_neighbours_A": "2 Ta at 2.74, 1 Ta at 3.09", "height_over_the_clean_slab's_outermost_atom_A": 2.23, "most_displaced_atom_of_the_slab": "Ta, by 0.05 Å", "adatom's_Bader_charge_e": 0.53, "adatom's_Hirshfeld_moment_muB": 1.01, "cell's_moment_muB": 1.02, "change_in_the_work_function_eV": -1.14, "adatom's_rough_share_of_the_motion_along_the_path": 0.98, "atoms_around_the_adatom_A": "Zr 0.00 0.00 0.00; Ta -1.12 1.04 -2.27; Ta 1.46 -0.45 -2.27; Ta -1.08 -1.88 -2.21; Ta 1.42 2.46 -2.21; N -0.25 -0.43 -3.70"}, "other site 1": {"energy_over_the_lowest_site_eV": 0.177, "nearest_neighbours_A": "3 Ta at 2.82", "height_over_the_clean_slab's_outermost_atom_A": 2.24, "most_displaced_atom_of_the_slab": "Ta, by 0.04 Å", "adatom's_Bader_charge_e": 0.52, "adatom's_Hirshfeld_moment_muB": 1.15, "cell's_moment_muB": 1.21, "change_in_the_work_function_eV": -1.13, "atoms_around_the_adatom_A": "Zr 0.00 0.00 0.00; Ta 1.70 0.00 -2.25; Ta -0.85 1.47 -2.25; Ta -0.85 -1.47 -2.25; N 0.00 0.00 -3.71; Ta 1.67 2.90 -2.22; Ta 1.67 -2.90 -2.22; Ta -3.35 0.00 -2.22"}}, "clean_surface": {"work_function_eV": {"rev-vdW-DF2": 5.22, "r²SCAN+rVV10": 5.22, "RPBE": 4.92}, "top_layer's_d_band_centre_from_the_Fermi_level_eV": {"rev-vdW-DF2": {"Ta": 1.27}}, "largest_Hirshfeld_moment_of_an_atom_muB": {"rev-vdW-DF2": 0.0, "r²SCAN+rVV10": 0.32, "RPBE": 0.0}}, "free_atom": {"moment_muB": {"rev-vdW-DF2": 2.0, "r²SCAN+rVV10": 4.0, "RPBE": 2.0}, "note": "Each is that method's lowest state, while the real atom has 2 unpaired electrons (by ASE's table)."}, "notes_on_the_results": {"doubts": ["For the clean slab, the program warned in r²SCAN+rVV10 that a lower magnetic order may exist.", "For the saddle of the hop and clean slab, the program warned in r²SCAN+rVV10 that it couldn't confirm the electronic state as the lowest.", "The clean slab is magnetic in r²SCAN+rVV10 (up to 0.32 μB on an atom), but not in rev-vdW-DF2 and RPBE. That magnetism may be an error of the functional, which its values then carry."]}, "run_times": ["r²SCAN+rVV10 relaxation of a clean slab (84 atoms): 3,736 s on 16 vCPUs (AMD EPYC).", "rev-vdW-DF2 relaxation of a clean slab, 2 runs (84 atoms): 76 to 416 s each on 16 vCPUs (AMD EPYC).", "search for sites and paths on the learned potential PET-MAD-S v1.6.0 (85 atoms): 86 s on 8 vCPUs (Intel Xeon).", "rev-vdW-DF2 single points that steer the search in the DFT code, 5 runs (85 atoms): 192 to 718 s each on 16 vCPUs (AMD EPYC, Intel Xeon, Intel Xeon 6975P-C, Intel Xeon Platinum 8488C).", "search for sites and paths on the learned potential PET-OMat-S v1.0.0, corrected to the DFT points so far, 8 runs (85 atoms): 126 to 442 s each on 8 vCPUs (AMD EPYC, Intel Xeon).", "rev-vdW-DF2 points that settle a minimum, and its search for lower states, in the DFT code, 5 runs (85 atoms): 698 to 2,221 s each on 16 vCPUs (AMD EPYC, Intel Xeon).", "rev-vdW-DF2 points that settle a saddle, and its search for lower states, in the DFT code, 8 runs (85 atoms): 1,289 to 5,722 s each on 16 vCPUs (AMD EPYC, AMD EPYC 9755, Intel Xeon, Intel Xeon 6975P-C).", "rev-vdW-DF2 single point of a clean slab, with the search for lower states, in the DFT code (84 atoms): 363 s on 16 vCPUs (AMD EPYC).", "rev-vdW-DF2 states of a free atom in the DFT code (1 atoms): 83 s on 8 vCPUs (AMD EPYC).", "rev-vdW-DF2 single points for the adatom's vibrations in the DFT code, 2 runs (85 atoms): 889 to 1,342 s each on 16 vCPUs (AMD EPYC, Intel Xeon).", "r²SCAN+rVV10 single point of a clean slab, with the search for lower states, in the DFT code (84 atoms): 2,567 s on 16 vCPUs (AMD EPYC).", "r²SCAN+rVV10 states of a free atom in the DFT code (1 atoms): 112 s on 8 vCPUs (AMD EPYC).", "r²SCAN+rVV10 points that settle a minimum, and its search for lower states, in the DFT code, 2 runs (85 atoms): 3,584 to 4,414 s each on 16 vCPUs (AMD EPYC, Intel Xeon).", "r²SCAN+rVV10 points that settle a saddle, and its search for lower states, in the DFT code (85 atoms): 9,946 s on 16 vCPUs (AMD EPYC).", "RPBE relaxation of a clean slab, 2 runs (84 atoms): 134 to 441 s each on 16 vCPUs (AMD EPYC).", "RPBE single point of a clean slab, with the search for lower states, in the DFT code (84 atoms): 514 s on 16 vCPUs (AMD EPYC).", "RPBE states of a free atom in the DFT code (1 atoms): 33 s on 8 vCPUs (AMD EPYC).", "RPBE points that settle a minimum, and its search for lower states, in the DFT code, 2 runs (85 atoms): 773 to 2,464 s each on 16 vCPUs (Intel Xeon).", "RPBE points that settle a saddle, and its search for lower states, in the DFT code (85 atoms): 5,061 s on 16 vCPUs (Intel Xeon)."]}